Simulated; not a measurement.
{"formula": "VNi14Pt", "space_group": "P4/mmm", "property": "magnetic ground state among collinear orders", "method": {"name": "r²SCAN", "program": "dft", "known_error": "On metals of V to Ni other than oxides and halides in our tests, it told rightly whether a magnet has a net moment or is an antiferromagnet in 82 of 96, made strong magnets' net moments 14% too large on average, and gave moments to 13 of 22 that have no magnetic order. Its competing phases and elements may have used any of our builds. Put on one zero, their energies agreed within 0.13 meV per atom in nine of ten, but about one magnetic run in fifty ended in another state."}, "notes": ["The moments are spins alone, and a site's is that within a sphere whose radius is about 0.4 of its atom's shortest bond.", "A label such as Ni1 counts that element's sites, in the structure's order.", "The values with spin–orbit coupling rest on a further run, with no atom moved and the spins started along c. All the others leave it out.", "Moments that are too large can reverse the polarisation's sign, as they do in iron.", "In our tests r²SCAN made most magnetic metals' net moments too large, a few by over half. A weak moment can be several times too large, and even a large one may not be real."], "caution": "Some of these results are doubtful; see the notes after them.", "structure": {"cell": {"a": 4.992, "c": 7.047}, "sites": [["V", "1a", 0, 0, 0], ["Ni", "1b", 0, 0, 0.5], ["Ni", "1d", 0.5, 0.5, 0.5], ["Ni", "2e", 0, 0.5, 0.5], ["Ni", "2f", 0, 0.5, 0], ["Ni", "8r", 0.2468, 0.2468, 0.2564], ["Pt", "1c", 0.5, 0.5, 0]], "relaxed_in": "r²SCAN", "starting_structure": "a calculated one from the Alexandria database"}, "values": {"magnetic_order": "ferrimagnetic", "kind_of_order_is_decided_in_this_method": false, "net_moment_μB_per_formula_unit": 7.02, "magnetisation_T": 0.47, "site_moments_μB": {"V": -1.22, "Ni1": 0.81, "Ni2": 0.78, "Ni3": 0.82, "Ni4": 0.36, "Ni5": 0.63, "Pt": 0.25}, "spin_polarisation_at_fermi_level_percent": -72, "with_spin_orbit": {"sizes_of_spin_moments_μB": {"V": 1.23, "Ni": {"from": 0.39, "to": 0.82}, "Pt": 0.27}, "net_spin_moment_μB_per_formula_unit": 7.13}, "without_it_on_the_same_k_points": {"sizes_of_spin_moments_μB": {"V": 1.25, "Ni": {"from": 0.41, "to": 0.82}, "Pt": 0.28}, "net_spin_moment_μB_per_formula_unit": 7.23}, "list_of_orders": [{"order": "the ground state's order (spins opposed in all of the Ni4–V pairs at 2.50 Å and none of the Ni2–Ni3 pairs at 2.50 Å)", "energy_meV_per_magnetic_atom": 0}, {"order": "parallel spins (0.2 μB on V)", "energy_meV_per_magnetic_atom": 2.9}, {"order": "spins opposed in none of the Ni4–V pairs at 2.50 Å and all of the Ni2–Ni3 pairs at 2.50 Å (0.3 μB on V, 0.2 to 0.7 μB on only 3/7 of the Ni and no moment on Pt)", "energy_meV_per_magnetic_atom": 51}]}, "ground_state": {"method": "r²SCAN", "program": "dft", "energy_above_hull_meV_per_atom": 62}, "notes_on_the_results": {"notes": ["By their coarse meshes of k-points, the list's energies can be several meV off.", "The polarisation is averaged over about 0.1 eV, and is negative since it favours the minority spin.", "The magnetic order is undecided, since the lowest states are too close to rank with confidence. One of them has a net moment of 8.6 μB per formula unit, and the values are for another. Spins are parallel out to 2.48 Å, and opposed in all of the Ni5–V pairs at 2.51 Å and in none of the Ni5–Ni5 pairs at 2.53 Å. That leaves out the Ni atoms with smaller moments.", "This is the lowest state found from 72 collinear starts. The list's distances and energies, per magnetic atom, are from rougher runs with fewer k-points, on the structure relaxed from parallel spins. Some spins of a parallel start turned over by themselves, so there is no relaxed parallel state to compare with. The list leaves out the state without moments, which lies at +60. The atoms that count as magnetic here are all of the V and 6/7 of the Ni."]}}